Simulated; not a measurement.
{"formula": "AgNO3", "space_group": "R3m", "property": "relaxed structure and formation energy", "method": {"name": "r²SCAN", "program": "dft", "known_error": "On oxides and halides in our tests, it missed measured formation enthalpies by 0.07 eV per atom and volumes by 1% on average. Its competing phases and elements may have used any of our builds. Put on one zero, their energies agreed within 0.13 meV per atom in nine of ten, but about one magnetic run in fifty ended in another state."}, "notes": ["The hull is built from a list of measured and predicted phases of these elements, in the same method. Most of those were relaxed by a learned potential and then loosely by DFT, which in a few left the potential's cell as it was.", "In our tests the cohesive energies of 22 transition metals missed by 0.4 eV per atom on average, and a compound carries its elements' errors in proportion.", "The formation energy is relative to fcc Ag, N₂ molecules and O₂ molecules.", "A real form can lie above another if it is made at high pressure or temperature. DFT can also misrank two forms, as r²SCAN puts rutile above anatase, and hcp Co above bcc.", "r²SCAN puts Cu's and Ag's filled d levels too high, so such a compound's gap is typically 0.8 to 1.5 eV too narrow, and can close."], "caution": "Some of these results are doubtful; see the notes after them.", "values": {"formation_energy_eV_per_atom": -0.276, "energy_above_hull_meV_per_atom": 24, "cohesive_energy_eV_per_atom": 3.51, "band_gap_eV": 2.08, "gap_is_direct": false, "least_direct_gap_eV": 2.77, "density_g_per_cm3": 4.62, "volume_Å3_per_atom": 12.21, "magnetic_order": "none", "dimensions_of_bonding": 3, "is_polar": true, "nearest_neighbours_Å": {"N–O": 1.25, "Ag–O": 2.64}, "neighbours": {"Ag": "9 O at 2.64 Å", "N": "3 O at 1.25 Å", "O": "1 N at 1.25 Å and 3 Ag at 2.64 Å"}, "lowest_mixture_of_other_formulas": [{"formula": "Ag(NO3)2", "space_group": "P2_1/c", "share_of_atoms": 0.847, "formation_energy_eV_per_atom": -0.252, "structure_is_by_analogy": true}, {"formula": "Ag3O", "space_group": "P-31m", "share_of_atoms": 0.141, "formation_energy_eV_per_atom": -0.128, "structure_is_from": "the Materials Project"}, {"formula": "N2", "space_group": "Pa-3", "share_of_atoms": 0.012, "formation_energy_eV_per_atom": -0.016, "structure_is_from": "the Materials Project"}], "energy_above_that_mixture_meV_per_atom": -44}, "measured": ["Measured on AgNO3 (Pbca): density 4.4 g/cm³ (298 K).", "Measured on AgNO3 (orthorhombic, Pbca): density 4352 kg/m³, or 4.352 g/cm³ (293 K).", "Measured on AgNO3 (Pbca): formation enthalpy -123.1 kJ/mol (298 K).", "Measured on AgNO3 (Pbca): formation enthalpy -124.4 kJ/mol (298 K).", "Measured on AgNO3 (Pbca): formation enthalpy -124.39 kJ/mol (298.15 K).", "Measured on AgNO3 (Pbca): volume 12.97 Å³/atom (diffraction)."], "structure": {"cell": {"a": 5.087, "c": 8.172}, "sites": [["Ag", "3a", 0, 0, 0], ["N", "3a", 0, 0, 0.4203], ["O", "9b", 0.1423, 0.8577, 0.4179]], "relaxed_in": "r²SCAN", "before_relaxation": {"source": "a calculated one from the Materials Project", "space_group": "R3m", "cell": {"a": 5.182, "c": 8.636}, "sites": [["Ag", "3a", 0, 0, 0], ["N", "3a", 0, 0, 0.4239], ["O", "9b", 0.1415, 0.8585, 0.4216]]}}, "notes_on_the_results": {"notes": ["A learned potential took the relaxation's first steps, and DFT finished it. Its relaxation looked for no distortion of lower symmetry, except any that an order of spins or orbitals brings. A separate calculation of its harmonic phonons, in the same method, gave an imaginary mode. That may mean that the crystal would distort at 0 K. These values are for the structure as given.", "Through its 9 O, Ag shares edges with 6 Ag and 3 N, and corners with 6 Ag and 3 N. Through its 3 O, N shares edges with 3 Ag, and corners with 3 Ag.", "The crystal lies 24 meV per atom above another structure of this formula, one from the Materials Project in space group Pbca. That structure has a formation energy of −0.300 eV per atom and 12.7 Å³ per atom, and is listed with 40 atoms in its primitive cell. On its own mesh of k-points, that structure's gap is 2.4 eV in r²SCAN.", "The relaxed crystal is itself among the listed phases, one from the Materials Project, and the Materials Project or the COD lists a sample in its space group.", "No moments survive from a start with parallel spins.", "The band gap is indirect, from the zone-boundary point k = (0.5, 0, 0.5) to the zone-boundary point k = (0, 0, 1.5). The least direct gap lies at a point near k = (0.04, 0.02, 1.5). Here k is in the reciprocal axes of the conventional cell."]}, "run_times": {"relaxation_and_ground_state": ["r²SCAN single point (5 atoms, 175 k-points, spin-polarised): 6 s on 4 vCPUs (AMD EPYC).", "r²SCAN relaxation, 2 runs (5 atoms): 14 s (175 k-points, 8 steps) and 15 s (9×9×9 k-mesh, 2 steps) on 4 vCPUs (AMD EPYC).", "r²SCAN single point with band energies, 3 runs (5 atoms, 175 k-points): from 6 s (bands at 9 k-points) to 8 s (bands at 118 k-points) on 4 vCPUs (AMD EPYC), summing to 20 s.", "Together these used 3.7 vCPU-minutes."]}}